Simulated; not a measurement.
{"formula": "Cs2Mo3O9(SeO3)", "space_group": "P6_3", "property": "effective masses", "method": {"name": "r²SCAN without spin–orbit coupling or phonons, as the bare bands' conductivity masses, averaged over each edge's carriers at 300 K", "program": "The DFT code and BoltzTraP2 26.3.1"}, "notes": ["A carrier's mass is the harmonic mean over directions.", "The distance to the next band is the least at one k-point, among the states within 0.1 eV of the edge.", "A density-of-states mass gives the effective density of states at 300 K, and can lie under the conductivity mass where a band isn't parabolic.", "Values are capped at 50 mₑ. A heavier mass is only rough, and the interpolation's noise can make it far too light.", "The remaining notes are on the crystal's structure and ground state.", "The gap in r²SCAN is typically 20 to 30% too narrow, by our tests."], "caution": "Some of these results are doubtful; see the notes after them.", "structure": {"cell": {"a": 7.328, "c": 12.542}, "sites": [["Cs", "2b", "1/3", "2/3", 0], ["Cs", "2b", "1/3", "2/3", 0.3682], ["Mo", "6c", 0.1353, 0.3389, 0.7019], ["Se", "2a", 0, 0, 0.4245], ["O", "6c", 0.089, 0.5471, 0.745], ["O", "6c", 0.1166, 0.8716, 0.8671], ["O", "6c", 0.1231, 0.2516, 0.1914], ["O", "6c", 0.2, 0.3991, 0.5705]], "relaxed_in": "r²SCAN", "starting_structure": "a calculated one from the Materials Project"}, "values": {"electron_mass_mₑ": 8.7, "electron_masses_by_direction_mₑ": {"in the ab plane": 5.9, "along c": "over 50"}, "electron_density_of_states_mass_mₑ": 15, "effective_density_of_conduction_states_at_300_K_per_cm3": 1.5e+21, "conduction_bottom_at": "A", "distance_to_the_next_conduction_band_eV": 0.0, "hole_mass_mₑ": 30, "hole_masses_by_direction_mₑ": {"in the ab plane": 42, "along c": 19}, "hole_density_of_states_mass_mₑ": 14, "effective_density_of_valence_states_at_300_K_per_cm3": 1.3e+21, "valence_top_at": "Γ", "distance_to_the_next_valence_band_eV": 0.0}, "ground_state": {"method": "r²SCAN", "program": "dft", "energy_above_hull_meV_per_atom": 0, "magnetic_order": "none"}, "notes_on_the_results": {"notes": ["The conduction band comes within 0.02 eV of its bottom at Γ too.", "Electrons, whose edge lies at A: 5.89 mₑ in the ab plane and 280 along c, with a harmonic mean of 8.75. Their band comes within 0.02 eV of that edge at Γ, where the gap counts as direct. Their density-of-states mass, with all bands and valleys, is 15.0 mₑ. Two bands meet at the edge, to within 5 meV.", "A check of the slopes at some points suggests that the interpolation makes the holes about 10% too light."], "on_the_method": {"known_error": "We have no test on bands as narrow as its electrons' and holes', whose masses depend strongly on the functional, and whose real carriers often hop as small polarons."}}, "run_times": {"this_property": ["r²SCAN single point with band energies, 4 runs (36 atoms, 32 k-points): from 22 s (bands at 24 k-points) to 3.4 min (bands at 320 k-points) on 16 vCPUs (AMD EPYC), summing to 7.2 min.", "r²SCAN single point with band energies (36 atoms, 32 k-points, bands at 1 k-point): 27 s on 4 vCPUs (AMD EPYC).", "BoltzTraP2, band interpolation and Boltzmann transport (36 atoms, 10 bands, 65 irreducible k-points): 3 s on 4 vCPUs (AMD EPYC).", "Together these used 1.9 vCPU-hours."]}}